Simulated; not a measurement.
{"formula": "PuSn3", "space_group": "Pm-3m", "property": "surface energy and work function", "of": {"face": "(1 1 0)", "terminations": ["2 Sn, with PuSn at 1.64 Å beneath it as cut", "PuSn, with 2 Sn at 1.64 Å beneath it as cut"]}, "method": {"name": "r²SCAN on a slab", "program": "dft", "known_error": "In our r²SCAN tests on four faces of Fe and Ni, work functions were 0.25 to 1.0 eV too low, and Fe's mean surface energy matched measurement; other magnets' are untested."}, "notes": ["The slab was started in the crystal's magnetic order, and no other was tried at the face.", "Its f electrons can settle in other orbitals than the crystal's, which isn't checked directly. In our tests that moved a metal's surface energy by about 0.1 J/m², and made an oxide's far too high.", "The surface stress is rough: in our test on one face of a metal, it went from 0.8 to 1.9 N/m with the mesh and the thickness.", "The moments are sizes, for each element's outermost atoms, however deep those lie. Each is within a sphere whose radius is about 0.4 of its atom's shortest bond, so a change in that bond at the face changes the value by that alone.", "The cut breaks 19.3 Pu–Sn (3.29 to 3.31 Å) and 19.3 Sn–Sn (3.29 to 3.31 Å) bonds per nm², for the two new faces together.", "The slab's two sides differ, so its energy and stress are their means, and any pair of numbers is in the order of the terminations.", "The slab is bare and stoichiometric. A learned potential (PET-OMat) chose its cut and starting positions, from which r²SCAN relaxed it, with its middle held. A reconstruction may have been missed, and no other thickness was tried.", "The values leave out spin–orbit coupling.", "The remaining notes are on the crystal's structure and ground state.", "A partly filled 5f shell has several states in r²SCAN, and a calculation can end in one that is up to 0.1 eV per atom above the lowest, with another gap and another ranking of the magnetic orders. In our tests, r²SCAN's volumes for metals with moments on plutonium ran from 6% too small to 10% too large.", "The ground state's moments on plutonium are the spins alone, without the orbital moments that spin–orbit coupling brings. The real moments on plutonium, and their order, may be quite different, and in many such metals they vanish.", "DFT can miss strong correlation in the 5f bands of plutonium, so the real states at the Fermi level may be quite different.", "r²SCAN can give a metal moments that are too large, or that the real one lacks, and can choose the wrong order."], "caution": "The crystal's structure or ground state is in some doubt; see the notes after the results.", "structure": {"cell": {"a": 4.672}, "sites": [["Pu", "1a", 0, 0, 0], ["Sn", "3c", 0, 0.5, 0.5]], "relaxed_in": "r²SCAN", "starting_structure": "a measured one from the Crystallography Open Database", "slab": {"atoms": 16, "thickness_A": 13.1, "surface_cell": {"a": 4.72, "b": 6.57, "gamma": 90.0}}}, "values": {"mean_surface_energy_J_per_m2": 0.78, "work_function_eV": [4.28, 3.42], "mean_tensile_surface_stress_averaged_over_directions_N_per_m": 0.9, "outer_atoms_move_out_from_slab_middle_A": [{"Sn": -0.07}, {"Pu": -0.16, "Sn": 0.13}], "moment_within_spheres_of_topmost_atoms_μB": [{"Pu": 5.25}, {"Pu": 5.29}], "their_moment_within_spheres_in_the_crystal_μB": [{"Pu": 5.26}, {"Pu": 5.26}]}, "ground_state": {"method": "r²SCAN", "program": "dft", "energy_above_hull_meV_per_atom": 0, "magnetic_order": "antiferromagnetic"}, "notes_on_the_results": {"notes": ["Another cut of this face gives 0.77 J/m².", "Another cut of this face gives 0.78 J/m².", "The remaining notes are on the crystal's structure and ground state.", "In its magnetic order, a distortion strains the crystal by up to 1.0%, which is averaged out in the structure that is given."]}, "run_times": {"this_property": ["The learned potential PET-OMat, first guess at the structure, which DFT may not use (8 atoms): 6 s on 4 vCPUs (AMD EPYC).", "The learned potential PET-OMat, screening and relaxations of candidate slabs, 3 runs (at most 96 atoms): from 30 s (1 face) to 75 s (9 faces) on 16 vCPUs, summing to 2.3 min.", "r²SCAN relaxation in a fixed cell, 5 runs (spin-polarised, cell with vacuum): from 7.2 min (32 atoms, 24 k-points, 4 steps) to 71 min (32 atoms, 24 k-points, 5 steps) on 16 vCPUs, summing to 3.0 h.", "r²SCAN single point, 8 runs (spin-polarised): from 32 s (8 atoms, 1,134 k-points) to 41 min (32 atoms, 54 k-points, cell with vacuum) on 16 vCPUs (Intel Xeon), summing to 82 min.", "r²SCAN single point (32 atoms, 54 k-points, spin-polarised, cell with vacuum): 16 min on 32 vCPUs (Intel Xeon).", "r²SCAN relaxation in a fixed cell, with its SCF unconverged (16 atoms, 48 k-points, spin-polarised, cell with vacuum): 11 min on 16 vCPUs (Intel Xeon).", "Together these used 82 vCPU-hours.", "These runs were for 5 cuts of its faces together."]}}